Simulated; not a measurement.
{"formula": "TiO(SO4)", "space_group": "Pnma", "property": "band gap", "method": {"name": "HSE06, without phonons or spin–orbit coupling, but for the values that name the coupling", "program": "dft", "known_error": "In our tests on 25 oxides of early transition metals to which it gave 2 to 4 eV, HSE06 missed the measured gap, mostly an edge of absorption, by 0.4 eV on average, and was usually too wide."}, "notes": ["The remaining notes are on the crystal's structure and ground state.", "A real form can lie above another if it is made at high pressure or temperature. DFT can also misrank two forms, as r²SCAN puts rutile above anatase, and hcp Co above bcc."], "caution": "The crystal's structure or ground state is in some doubt; see the notes after the results.", "structure": {"cell": {"a": 11.116, "b": 5.254, "c": 6.585}, "sites": [["Ti", "4c", 0.0563, 0.25, 0.1564], ["S", "4c", 0.3448, 0.25, 0.9767], ["O", "4a", 0, 0, 0], ["O", "4c", 0.2146, 0.25, 0.0205], ["O", "4c", 0.4082, 0.25, 0.1739], ["O", "8d", 0.1258, 0.5189, 0.3641]], "relaxed_in": "r²SCAN", "starting_structure": "a measured one from the Crystallography Open Database"}, "values": {"band_gap_eV": 3.71, "gap_type": "direct", "valence_top_at": "Γ", "conduction_bottom_at": "Γ", "least_direct_gap_eV": 3.71, "band_gap_with_spin_orbit_eV": 3.7}, "ground_state": {"method": "r²SCAN", "program": "dft", "energy_above_hull_meV_per_atom": 6, "band_gap_eV": 2.6, "magnetic_order": "none"}, "notes_on_the_results": {"notes": ["The gap with spin–orbit coupling is HSE06's, less the 0.01 eV that the coupling takes from the gap in r²SCAN on this structure.", "The remaining notes are on the crystal's structure and ground state.", "Its volume ends 6% larger than in the measured structure from which it began, which is beyond the usual error.", "The crystal lies 6 meV per atom above another structure of this formula, one from the Materials Project in space group C2/c."]}, "run_times": {"this_property": ["HSE06 single point with band energies (28 atoms, 30 k-points, bands at 2 k-points): 2.3 min on 16 vCPUs (AMD EPYC).", "r²SCAN+SOC single point with band energies (28 atoms, 24 k-points, with a search for the band edges over many further k-points): 6.5 min on 16 vCPUs (AMD EPYC).", "Together these used 2.3 vCPU-hours.", "Of these, the runs added for a study of the band edges with spin–orbit coupling (methods run: r²SCAN+SOC) used 1.7 vCPU-hours.", "A calculation may also rest on runs that weren't added for it."]}}